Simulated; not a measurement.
{"formula": "Ca4Ag3In", "space_group": "Pmm2", "property": "Bader charges", "method": {"name": "r²SCAN, with Bader's analysis of the density", "program": "our DFT code", "known_error": "In our tests on over 100 crystals, our DFT code's and VASP's mean charges of an element differed by 0.01 e in the median, and by about 0.3 e at most, in perchlorates, where our DFT code's match a calculation with all the electrons."}, "notes": ["Sites are numbered by element in the order of the structure's list, and are given only where an element's atoms differ by 0.05 e or more.", "A Bader charge is not an oxidation state: in a salt it's usually smaller, and in an alloy it also counts how the atoms share the space.", "Our own script averages the atoms' charges, and gives any maximum of the density on a bond between two like atoms of a non-metal or metalloid to those atoms.", "Electrons between the atoms, as in an electride, count as an atom's unless the density has a maximum there."], "caution": "The crystal's structure or ground state is in some doubt; see the notes after the results.", "structure": {"cell": {"a": 4.058, "b": 4.768, "c": 11.445}, "sites": [["Ca", "1a", 0, 0, 0], ["Ca", "1b", 0, 0.5, 0.2974], ["Ca", "1c", 0.5, 0, 0.5058], ["Ca", "1d", 0.5, 0.5, 0.7839], ["Ag", "1a", 0, 0, 0.7158], ["Ag", "1b", 0, 0.5, 0.5753], ["Ag", "1c", 0.5, 0, 0.2196], ["In", "1d", 0.5, 0.5, 0.0739]], "relaxed_in": "r²SCAN", "starting_structure": "a calculated one from the Alexandria database"}, "values": {"mean_charges_e": {"Ca": 1.34, "Ag": -1.35, "In": -1.32}, "charges_of_unlike_sites_e": {"Ag1": -1.28, "Ag2": -1.36, "Ag3": -1.41}, "mean_basin_volumes_Å3": {"Ca": 16.4, "Ag": 37.9, "In": 42.0}}, "ground_state": {"method": "r²SCAN", "program": "our DFT code", "energy_above_hull_meV_per_atom": 28, "magnetic_order": "none"}, "notes_on_the_results": {"notes": ["The remaining notes are on the crystal's structure and ground state.", "Another structure of this formula, one from Alexandria in space group R-3m, lies 10 meV per atom below the crystal."]}, "run_times": {"this_property": ["Our DFT code, r²SCAN single point with Bader charges (8 atoms, 432 k-points): 34 s on 4 vCPUs (AMD EPYC)."]}}